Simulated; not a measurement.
{"formula": "CaPdGe3", "space_group": "P2/m", "property": "electric field gradients and quadrupole couplings", "method": {"name": "r²SCAN", "program": "our DFT code", "known_error": "In our tests on 74 crystals, 83 quadrupole couplings of various elements lay typically 10% from the measured ones, and within 25% four times in five, though small ones can be far off."}, "notes": ["The gradients are for atoms at rest. Vzz is the tensor's principal value of largest size. A coupling is the size of eQVzz/h, for the isotope's tabulated quadrupole moment Q (Stone, IAEA, INDC(NDS)-0833, 2021). A site's number counts its element's sites in the structure's order.", "The gradient at Pd is what is left of large parts that cancel. In our repeats of gradients over 0.3 × 10²¹ V/m² that passed our other checks, our DFT code's and VASP's sizes differed by over a quarter at 3 of 36 sites of Pd and 12 of 55 of Pt."], "caution": "Some of these results are doubtful; see the notes after them.", "structure": {"cell": {"a": 4.176, "b": 4.229, "c": 11.592, "beta": 100.18}, "sites": [["Ca", "2m", 0.1697, 0, 0.334], ["Pd", "2n", 0.4059, 0.5, 0.7763], ["Ge", "2m", 0.3829, 0, 0.8943], ["Ge", "2n", 0.0464, 0.5, 0.1072], ["Ge", "2n", 0.2808, 0.5, 0.5615]], "relaxed_in": "r²SCAN", "starting_structure": "a calculated one from the Alexandria database"}, "values": {"sites": {"Ca": {"Vzz_1e21_V_per_m2": 0.82, "asymmetry": 0.81, "Vzz_axis": "at 70° to its shortest bond (to Pd)", "isotope": "43Ca", "quadrupole_coupling_size_MHz": 0.806, "highest_NQR_line_MHz": 0.161}, "Pd": {"Vzz_1e21_V_per_m2": -6.62, "asymmetry": 0.05, "isotope": "105Pd", "quadrupole_coupling_size_MHz": 106, "highest_NQR_line_MHz": 31.7}, "Ge1": {"Vzz_1e21_V_per_m2": -7.39, "asymmetry": 0.96, "isotope": "73Ge", "quadrupole_coupling_size_MHz": 35.0, "highest_NQR_line_MHz": 5.37}, "Ge2": {"Vzz_1e21_V_per_m2": 8.58, "asymmetry": 0.84, "isotope": "73Ge", "quadrupole_coupling_size_MHz": 40.7, "highest_NQR_line_MHz": 6.38}, "Ge3": {"Vzz_1e21_V_per_m2": 7.07, "asymmetry": 0.75, "isotope": "73Ge", "quadrupole_coupling_size_MHz": 33.5, "highest_NQR_line_MHz": 5.32}}}, "ground_state": {"method": "r²SCAN", "program": "our DFT code", "energy_above_hull_meV_per_atom": 54, "magnetic_order": "none"}, "notes_on_the_results": {"notes": ["At Pd, Ge1, Ge2 and Ge3, a coarser mesh of k-points may change the gradient by up to a quarter, or by 0.04 × 10²¹ V/m² where it is small.", "Where the asymmetry is near 1, Vzz's sign and axis say little.", "The remaining notes are on the crystal's structure and ground state.", "Another structure of this formula, one built by analogy with a form of SrPdGe₃, in space group I4mm, lies 10 meV per atom below the crystal."]}, "run_times": {"this_property": ["Our DFT code, r²SCAN single point with electric field gradients, 2 runs (10 atoms): 20 s (960 k-points) and 65 s (2,112 k-points) on 16 vCPUs."]}}